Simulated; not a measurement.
{"formula": "Sc5InGe2", "space_group": "I4/mcm", "property": "optical response and colour of a metal", "method": {"name": "r²SCAN", "program": "dft", "known_error": "In our tests on 21 metals, its reflectance near 633 nm missed the measured one by 4 percentage points in the median, but by 19 to 28 in copper, TiN and AuAl₂, and in an earlier test by 38 in VN."}, "notes": ["The spectrum is that of independent particles, without local fields or spin–orbit coupling. The free electrons' damping isn't calculated, but taken as 0.1 eV. The transitions between bands are smeared by 0.1 eV, and their lifetimes, which would smooth peaks and dips, are left out.", "A reflectance is a flat surface's at normal incidence, and the colour is that of its mirror reflection in daylight. They and ε are means over polarisations. The film is free-standing and has that mean ε, and the sunlight is AM1.5G. The sphere is far smaller than the wavelength, and a value for a range is a mean over photon energy. The dip is the lowest clear local minimum from 390 to 750 nm, and its place is only rough.", "The lowest plasmon is taken as the first energy at which ε₁ rises through zero with an ε₂ under 2, or under 5 if that zero is sharp. The strongest peak of energy loss can lie far higher. Over 8 eV ε₁ often grazes zero, so the plasmon can be many eV wide, and another zero could have counted. Its energy hasn't been tested against measurement."], "structure": {"cell": {"a": 7.34, "c": 12.795}, "sites": [["Sc", "4c", 0, 0, 0], ["Sc", "16l", 0.1573, 0.6573, 0.1415], ["In", "4a", 0, 0, 0.25], ["Ge", "8h", 0.3544, 0.8544, 0]], "relaxed_in": "r²SCAN", "starting_structure": "a guess, made by putting other elements into a known structure and scaling its cell"}, "values": {"unscreened_plasma_energy_of_free_electrons_eV": 1.59, "least_unscreened_plasma_energy_over_polarisations_eV": 1.49, "polarisation_of_plasmon_and_onset": "none, as they are those of the mean ε", "lowest_plasmon_eV": 14.47, "interband_onset_eV": null, "reflectance_percent": {"450 nm": 44, "550 nm": 39, "633 nm": 47, "650 nm": 49}, "permittivity_at_633_nm": {"ε1": -0.15, "ε2": 12}, "dip_in_reflectance": {"wavelength_nm": 530, "reflectance_percent": 37}, "interband_ε2": {"0.5 eV": 57, "0.75 eV": 32, "1 eV": 39, "1.25 eV": 29, "1.5 eV": 20, "2 eV": 12, "3 eV": 11, "5 eV": 8.6}, "plasmonic_quality_−ε1/ε2_at_633_nm": 0.01, "colour_CIELAB": {"L*": 70, "a*": 7, "b*": -2, "C*": 7}, "sunlight_absorbed_by_an_opaque_piece_percent": 48, "daylight_through_a_10_nm_film_percent": 37, "width_of_hyperbolic_range_eV": 0.0, "absorption_of_a_small_sphere_in_water_um2_per_um3": {"400 to 700 nm": 19, "700 to 1350 nm": 6.2}, "mean_interband_ε2_from_800_to_2500_nm": 33}, "ground_state": {"method": "r²SCAN", "program": "dft", "energy_above_hull_meV_per_atom": 43, "magnetic_order": "none"}, "notes_on_the_results": {"notes": ["The free electrons' plasma energy is 1.59 eV (1.6 across c and 1.5 along c). The mean ε₁ first rises through zero at 1.97 eV, but with an ε₂ of 12 that is too damped to count as a plasmon. The lowest zero that is sharp, or has little loss, is the plasmon at 14.47 eV.", "The mean ε₂ of the transitions between bands is already over 1 at 0.3 eV, the lowest energy that is looked at, so no onset is given. A clear window, in which it stays under 1 just above the plasmon, is looked for only where the plasmon lies under 5 eV.", "At 633 nm, by axis, ε is −1.8 + 11i across c and 3.1 + 15i along c.", "Between 0.5 and 5 eV, a small sphere of it in water absorbs with its most prominent peak at 2.20 eV, where its cross-section for each volume is 19 μm² per μm³ and ε is 0.88 + 8.1i for the polarisation that absorbs most. By 5 eV that cross-section has risen further, to 51. The sphere's plasmon needs ε₁ near −3.5 and a small ε₂.", "From 1.06 eV to 2.12 eV, ε₁ is negative for one polarisation and positive for another, and that is the widest of several such stretches. But to count as hyperbolic it has to be larger in size than ε₂ in both, and no such range is 0.05 eV wide. Within that stretch it comes nearest at 1.94 eV, where ε is −2.0 + 11i across c and 2.8 + 16i along c."]}, "run_times": {"this_property": ["r²SCAN single point with independent-particle optics (16 atoms, 200 k-points, 100-point k-mesh for the optics, 245 bands, k·p interpolation between the k-points): 1.8 min on 4 vCPUs (AMD EPYC)."]}}